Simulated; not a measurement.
{"material": "AlN with Mg on 16.7% of the cation sites and Ti on 16.7% of the cation sites, as a (0001) film at +1% biaxial strain", "series": ["AlN with n Mg on cation sites and n Ti on cation sites, in a cell of 48 formula units, as a film at +1% strain: the number n changes", "AlN with 8 Mg on cation sites and 8 Ti on cation sites, in a cell of 48 formula units, as a film: the strain changes", "AlN with 8 X on cation sites and 8 Ti on cation sites, in a cell of 48 formula units, as a film at +1% strain: the element X changes", "AlN with 8 Mg on cation sites and 8 X on cation sites, in a cell of 48 formula units, as a film at +1% strain: the element X changes"], "method": "Plane-wave PAW DFT in our DFT code, with static nuclei, in a neutral periodic cell of 48 formula units, Al32Mg8Ti8N48. Structures were searched with the learned potential PET-MAD, which also proposed the steps, and relaxed on r²SCAN+rVV10's forces at the k-point (¼, ¼, ¼). Values in r²SCAN, PBEsol and LDA are each relaxed again in that functional, on its own lattice, and HSE06's are single points on the r²SCAN+rVV10 structures. Energies, gaps and charges are taken on four k-points that include Γ, after a search for lower electronic states, which also tries spin in the main method, and in the others if the gap is narrow. A gap is between the last filled and the first empty level there, a defect's included. The smooth cutoff is centred at 570 eV, or 510 eV in HSE06. The film is a bulk cell with no surfaces, whose plane is held at this strain from the same composition's stress-free wurtzite phase (positive is tensile). Its height is free. The cations are in one fixed quasi-random arrangement. Coordinations are Hoppe's effective ones, with their weighted bond lengths. The dopants' and vacancies' sites aren't searched again in the reversed state, so it can differ in energy. Uniform reversal is a climbing elastic band on which the columns of atoms along c are held in step. The atoms are otherwise free. A barrier is its top over the starting state. That top wasn't tested for a second unstable direction, so a lower way may lie beside it. The polarisation is half the charge that a reversal moves along c, by Berry phases. Those phases, and the images' and the reversed state's energies, are at (¼, ¼, ¼). The steepest slope is the field along c at which the band's own path would run downhill throughout. Nothing is relaxed in a field, so it only estimates the intrinsic coercive field. Real films switch by nuclei and moving walls, at lower fields. The free path holds no atoms, and its barrier depends on the cell's size. It was searched with PET-MAD, on which its way between the saddles rests. The other methods have only the saddle that is highest in the main one.", "known_errors": ["The checks against measurements give mean differences, for r²SCAN+rVV10 unless another method is named. Our marks were set beforehand. A value's is in brackets, and changes between compositions or stresses have to be within 50% of their size, with 80% going the right way.", "The polarisation, against the remanent one of AlScN, AlBN, AlYN, AlGdN, GaScN and ZnMgO films: 7% off on 15 values (mark 10%); the changes are 37% off; 6 of 6 go the right way. This met our marks.", "The steepest slope of a uniform reversal's energy against its polarisation, in stress-free cells, against alloy films' coercive fields: 4.0 times as large on 9 values (mark 50%). This missed our marks. In clamped AlScN it's 6 times. Films switch by nuclei and moving walls.", "That slope's relative changes, against those of coercive fields: the changes are 39% off; 12 of 14 go the right way. This met our marks.", "Barriers have no measured values. Other dopants weren't checked, nor the effects of vacancies.", "VASP's r²SCAN+rVV10 differs by 1% on 6 barriers (of 228 meV per formula unit on average).", "In undoped crystals, on 24 barriers (of 409 meV per formula unit on average), the differences from the RPA are 3% for r²SCAN+rVV10, 4% for r²SCAN, 8% for PBEsol, 4% for LDA and 2% for HSE06.", "The free path is searched twice, the second time harder, and the lower sound one is kept. ", "Our DFT code warns that the Berry phases' mesh is coarse, but 2×2×4 k-points changed 7 polarisations by 0.2% at most.", "Another quasi-random arrangement of the dopants changed 12 uniform barriers by 4% on average, and 19 meV per formula unit at most."], "starting_state": {"r²SCAN+rVV10": {"a_A": 3.217, "c_A": 4.956, "c_over_a": 1.54, "mean_u": 0.391, "least_and_most_buckling_of_a_column_A": [0.39, 0.63], "volume_per_cation_site_A3": 22.22, "by_element": {"Al": {"coordination": 3.9, "bond_A": 1.901, "bader_charge_e": 2.5}, "Mg": {"coordination": 3.9, "bond_A": 2.059, "bader_charge_e": 1.7}, "Ti": {"coordination": 3.9, "bond_A": 1.926, "bader_charge_e": 2.04}, "N": {"coordination": 3.8, "bond_A": 1.923, "bader_charge_e": -2.29}}, "mean_stress_in_the_plane_GPa": 3.4}, "gap_eV": {"r²SCAN+rVV10": 1.82, "HSE06": 2.75}}, "uniform_reversal": {"by the layered hexagonal structure": {"motion": "Each buckled layer flattens, and buckles the other way.", "barrier_meV_per_formula_unit": {"r²SCAN+rVV10": 185.3, "r²SCAN": 195.1, "PBEsol": 154.9, "LDA": 146.4, "HSE06": 186.9}, "polarisation_uC_per_cm2": {"r²SCAN+rVV10": 118.8, "r²SCAN": 119.0, "PBEsol": 117.2, "LDA": 118.3}, "steepest_slope_as_a_field_there_and_back_MV_per_cm": {"r²SCAN+rVV10": [19.6, 19.2], "r²SCAN": [20.5, 20.0], "PBEsol": [16.8, 16.4], "LDA": [16.3, 16.0]}, "reversed_state's_energy_meV_per_formula_unit": {"r²SCAN+rVV10": -1.5, "r²SCAN": -1.2, "PBEsol": -1.7, "LDA": -2.0}, "r²SCAN+rVV10": {"anions'_mean_travel_against_the_cations_A": 1.079, "effective_charge_of_an_anion_over_that_travel_e": -3.05, "images": {"charge_switched_uC_per_cm2": [0.0, 8.2, 19.2, 34.1, 54.4, 82.9, 117.0, 153.3, 182.0, 202.6, 217.7, 229.1, 237.5], "energy_meV_per_formula_unit": [0.0, 10.6, 38.5, 78.4, 124.7, 167.6, 185.0, 165.7, 122.6, 76.8, 37.3, 9.1, -1.5], "largest_force_left_eV_per_A": 0.08}}, "top": {"r²SCAN+rVV10": {"a_A": 3.217, "c_A": 4.361, "c_over_a": 1.355, "mean_u": 0.4987, "least_and_most_buckling_of_a_column_A": [-0.01, 0.02], "volume_per_cation_site_A3": 19.55, "by_element": {"Al": {"coordination": 3.8, "bond_A": 1.87, "bader_charge_e": 2.52}, "Mg": {"coordination": 4.3, "bond_A": 2.005, "bader_charge_e": 1.7}, "Ti": {"coordination": 4.1, "bond_A": 1.92, "bader_charge_e": 2.04}, "N": {"coordination": 3.9, "bond_A": 1.895, "bader_charge_e": -2.31}}, "mean_stress_in_the_plane_GPa": -22.9}, "gap_eV": {"r²SCAN+rVV10": 0.64, "HSE06": 1.45}}}}, "lowest_free_path_found": {"search": "PET-MAD relaxed 10 paths, towards 1 reversed state. The one that was kept, by its r²SCAN+rVV10 top, began as the route by the layered hexagonal structure, taken by single columns. It has 19 high summits in PET-MAD, of which r²SCAN+rVV10 refined 1.", "barrier_meV_per_formula_unit": {"r²SCAN+rVV10": 65.0, "r²SCAN": 62.4, "PBEsol": 61.9, "LDA": 64.3, "HSE06": 61.5}, "r²SCAN+rVV10": {"barrier_eV_per_cell": 3.12, "barrier_over_the_lowest_uniform_one": 0.35, "columns_at_the_top": {"under a fifth of the way": 14, "on their way": 1, "over four fifths of the way": 9}}, "top": {"r²SCAN+rVV10": {"a_A": 3.217, "c_A": 5.005, "c_over_a": 1.555, "mean_u": 0.478, "least_and_most_buckling_of_a_column_A": [-0.66, 0.64], "volume_per_cation_site_A3": 22.43, "by_element": {"Al": {"coordination": 3.9, "bond_A": 1.893, "bader_charge_e": 2.5}, "Mg": {"coordination": 3.9, "bond_A": 2.056, "bader_charge_e": 1.7}, "Ti": {"coordination": 3.9, "bond_A": 1.923, "bader_charge_e": 2.04}, "N": {"coordination": 3.8, "bond_A": 1.916, "bader_charge_e": -2.29}}, "mean_stress_in_the_plane_GPa": 2.1}, "gap_eV": {"r²SCAN+rVV10": 1.92, "HSE06": 2.86}}}, "changes": {"from": "AlN with Mg on 16.7% of the cation sites and Ti on 16.7% of the cation sites, as a (0001) film at 0% biaxial strain", "the barrier to uniform reversal by the layered hexagonal structure, in meV per formula unit": {"r²SCAN+rVV10": -67.7, "r²SCAN": -66.9, "PBEsol": -65.1, "LDA": -67.6, "HSE06": -66.7, "methods_agree_on_the_sign": "yes"}, "the barrier on the lowest free path found, in meV per formula unit": {"r²SCAN+rVV10": -3.6, "r²SCAN": -4.3, "PBEsol": -2.6, "LDA": -2.5, "HSE06": -4.4, "methods_agree_on_the_sign": "yes"}, "the polarisation that reverses by the layered hexagonal structure, in μC/cm²": {"r²SCAN+rVV10": -5.6, "r²SCAN": -5.5, "PBEsol": -6.0, "LDA": -6.4, "methods_agree_on_the_sign": "yes"}}, "r²SCAN+rVV10_structure_at_the_top_by_the_layered_hexagonal_structure": {"cell_A": [[9.652, 0.0, 0.0], [0.0, 11.146, 0.0], [0.0, 0.0, 8.721]], "fractional_positions": {"Al": "0.9995 0.0062 0.9742; 0.1661 0.2492 0.9765; 0.0022 0.1643 0.2246; 0.9933 0.0019 0.4714; 0.1654 0.2483 0.4694; 0.0009 0.1670 0.7211; 0.1613 0.4145 0.7196; 0.9947 0.6709 0.2249; 0.1681 0.9231 0.2233; 0.9961 0.4997 0.4709; 0.9928 0.6668 0.7210; 0.1651 0.9216 0.7227; 0.3339 0.1652 0.2313; 0.4994 0.4107 0.2237; 0.5015 0.2471 0.4854; 0.3338 0.5012 0.9604; 0.5047 0.7478 0.9536; 0.5015 0.9205 0.2171; 0.5101 0.7526 0.4931; 0.5034 0.9183 0.7300; 0.8347 0.2456 0.9651; 0.6635 0.1641 0.2249; 0.6692 0.9977 0.4715; 0.8322 0.2451 0.4812; 0.6690 0.1619 0.7228; 0.8361 0.4126 0.7192; 0.6652 0.4963 0.9568; 0.8333 0.9224 0.2076; 0.6689 0.4992 0.4901; 0.8283 0.7565 0.4773; 0.6746 0.6665 0.7281; 0.8347 0.9203 0.7379", "Mg": "0.1686 0.4149 0.2255; 0.3366 0.9998 0.9708; 0.3396 0.9997 0.4756; 0.3284 0.1628 0.7149; 0.5018 0.4166 0.7235; 0.3338 0.6731 0.7229; 0.6656 0.0002 0.9747; 0.8289 0.7543 0.9683", "Ti": "0.0008 0.4977 0.9747; 0.1654 0.7548 0.9672; 0.1613 0.7537 0.4782; 0.4983 0.2498 0.9599; 0.3383 0.6682 0.2220; 0.3338 0.4978 0.4869; 0.8298 0.4101 0.2274; 0.6686 0.6651 0.2186", "N": "0.0013 0.0008 0.2240; 0.1647 0.2424 0.2214; 0.9978 0.1672 0.4712; 0.1597 0.4180 0.4744; 0.0011 0.0031 0.7203; 0.1549 0.2554 0.7230; 0.9998 0.1699 0.9733; 0.1696 0.4181 0.9690; 0.9911 0.5064 0.2199; 0.1613 0.7522 0.2223; 0.9916 0.6643 0.4690; 0.1544 0.9142 0.4691; 0.9965 0.5015 0.7241; 0.1523 0.7543 0.7214; 0.0026 0.6632 0.9748; 0.1561 0.9159 0.9752; 0.3334 0.9989 0.2235; 0.5017 0.2492 0.2219; 0.3335 0.1785 0.4655; 0.5052 0.4160 0.4679; 0.3331 0.9862 0.7214; 0.5097 0.2448 0.7251; 0.3312 0.1752 0.9798; 0.4979 0.4227 0.9777; 0.3436 0.5042 0.2266; 0.5046 0.7511 0.2245; 0.3388 0.6718 0.4673; 0.5127 0.9094 0.4668; 0.3229 0.4987 0.7158; 0.5145 0.7501 0.7218; 0.3368 0.6665 0.9782; 0.5025 0.9036 0.9784; 0.6683 0.0015 0.2291; 0.8335 0.2441 0.2232; 0.6680 0.1666 0.4708; 0.8337 0.4133 0.4715; 0.6697 0.9996 0.7151; 0.8338 0.2490 0.7219; 0.6702 0.1740 0.9754; 0.8300 0.4120 0.9745; 0.6642 0.4932 0.2241; 0.8332 0.7547 0.2278; 0.6694 0.6620 0.4681; 0.8350 0.9176 0.4710; 0.6799 0.5029 0.7219; 0.8338 0.7524 0.7162; 0.6608 0.6567 0.9777; 0.8437 0.9237 0.9727"}}, "run_times": ["one route's r²SCAN+rVV10 relaxations and elastic bands in our DFT code, with starts and steps from PET-MAD (96 atoms): 664 s on 8 vCPUs (AMD EPYC 9755).", "a search for paths with PET-MAD, and its r²SCAN+rVV10 saddles in our DFT code, 2 runs (96 atoms): 2,375 to 7,097 s each on 16 vCPUs (AMD EPYC 9755, Intel Xeon 6975P-C).", "r²SCAN+rVV10 single points in our DFT code, with a search for lower electronic states and Bader charges (96 atoms): 717 s on 8 vCPUs (AMD EPYC 9755).", "the phases, bands and saddle relaxed again in r²SCAN, in our DFT code, with steps from PET-MAD (96 atoms): 392 s on 8 vCPUs (AMD EPYC 9755).", "r²SCAN single points in our DFT code, with a search for lower electronic states (96 atoms): 692 s on 8 vCPUs (Intel Xeon 6975P-C).", "the phases, bands and saddle relaxed again in PBEsol, in our DFT code, with steps from PET-MAD (96 atoms): 326 s on 8 vCPUs (AMD EPYC 9755).", "PBEsol single points in our DFT code, with a search for lower electronic states (96 atoms): 238 s on 8 vCPUs (AMD EPYC 9755).", "the phases, bands and saddle relaxed again in LDA, in our DFT code, with steps from PET-MAD (96 atoms): 351 s on 8 vCPUs (AMD EPYC 9755).", "LDA single points in our DFT code, with a search for lower electronic states (96 atoms): 255 s on 8 vCPUs (AMD EPYC 9755).", "HSE06 single points in our DFT code, with a search for lower electronic states (96 atoms): 59 s on one H100.", "r²SCAN+rVV10 single points in our DFT code, with a search for lower electronic states and Berry phases (96 atoms): 466 s on 8 vCPUs (AMD EPYC 9755).", "r²SCAN single points in our DFT code, with a search for lower electronic states and Berry phases (96 atoms): 465 s on 8 vCPUs (AMD EPYC 9755).", "PBEsol single points in our DFT code, with a search for lower electronic states and Berry phases (96 atoms): 100 s on 8 vCPUs (AMD EPYC 9755).", "LDA single points in our DFT code, with a search for lower electronic states and Berry phases (96 atoms): 92 s on 8 vCPUs (AMD EPYC 9755)."]}